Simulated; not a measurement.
{"material": "amorphous B₀.₈Zn₀.₂O₁.₄ on GaN", "family": "amorphous insulators on GaN and silicon carbide", "design": {"channel": "GaN", "host": "B", "guest": "Zn", "share": 0.2, "nitrogen": 0}, "what": "one cell of amorphous B₀.₈Zn₀.₂O₁.₄", "formula": "Zn11B44O77", "method": "Quenched from the melt with the learned potential PET-MAD, which also gave the vibrations, and relaxed with its cell in r²SCAN (our DFT code). The gap with vibrations is from one snapshot, so its difference from the gap at rest is noisy. A gap is at Γ. It passes over one filled level for every 20 anions, and up to as many empty ones that are spread over fewer than ten atoms. The optical permittivity is from r²SCAN in VASP.", "check_against_measurements": {"summary": "Barriers for holes were compared with 18 photoemission values from three groups, mostly of simple oxides on GaN. A change of insulator within one group's values was 0.63 eV off, against 1.03 eV for predicting no change, but among the metal oxides alone it was hardly better than predicting no change. Barriers for electrons failed the same check (1.6 eV off, no better than no change), and oxynitrides, the interface's own dipole and the other properties are unchecked.", "properties": {"barrier for holes": {"bar": "missed, with an error in a change of 0.63 eV, where 0.5 was allowed and predicting no change gives 1.03", "least_change_taken_as_resolved": "0.65 eV"}}, "failed": {"barrier for electrons": "an error in a change of 1.63 eV, against a bar of 0.50 and 1.60 for predicting no change"}}, "known_limit": "Against 12 measured cases on GaN and SiC, ten of this method's conduction edges were within about 0.8 eV, as often high as low. MgO's was about 3 eV too low, and that of an oxide of Al and Ti 1.5 eV too high. So a change in the barrier for electrons between insulators was no better than predicting none.", "caveats": ["By our own rule, a cell is partly crystallised if its cations' strongest Bragg peak is over half a perfect crystal's. Glassy ones have 0.15 to 0.4 of it, and some lie between.", "The hybrid's gaps of these glasses can miss those of real films by about 2 eV either way. Silica's is 9.9 eV against a measured 8.9 (Afanas'ev and Stesmans, 2000), and MgO's barriers on GaN are 2.3 eV for holes and 0.1 for electrons, against a measured 1.2 and 2.8 (Supardan and colleagues, 2019)."], "quench_ps": 14.1, "partly_crystallised": false, "density_g_cm3": 2.287, "optical_permittivity_zz": 2.263, "gap_ev": {"r2scan": 4.618, "hse06": 5.831, "dielectric_dependent_pbe0": 8.582, "dielectric_dependent_pbe0_with_vibrations": 8.292}, "cations": {"B": {"anions_around": 3.068, "median_bond_angstrom": 1.378}, "Zn": {"anions_around": 3.909, "median_bond_angstrom": 1.983}}, "largest_force_left_ev_angstrom": 0.191, "structure_from_learned_potential": {"lattice_angstrom": [[12.262, 0.0, 0.0], [0.0, 12.262, 0.0], [0.0, 0.0, 12.262]], "sites_fractional": [["B", 0.4521, 0.8252, 0.4799], ["B", 0.0813, 0.4562, 0.2023], ["B", 0.0607, 0.0592, 0.6916], ["O", 0.6748, 0.4152, 0.1907], ["O", 0.432, 0.2904, 0.9303], ["B", 0.5906, 0.2404, 0.069], ["B", 0.9782, 0.3438, 0.3329], ["B", 0.952, 0.7981, 0.7824], ["Zn", 0.3706, 0.2117, 0.0721], ["O", 0.173, 0.1386, 0.9473], ["O", 0.9592, 0.689, 0.7986], ["B", 0.622, 0.442, 0.0994], ["O", 0.6275, 0.0944, 0.4122], ["O", 0.8749, 0.6357, 0.6361], ["O", 0.6547, 0.1634, 0.022], ["O", 0.0948, 0.7571, 0.562], ["O", 0.9497, 0.5028, 0.762], ["O", 0.1883, 0.8586, 0.4217], ["B", 0.5533, 0.7618, 0.8569], ["O", 0.1829, 0.8633, 0.1564], ["B", 0.0547, 0.6538, 0.2004], ["O", 0.601, 0.2172, 0.6509], ["Zn", 0.0284, 0.9209, 0.1708], ["O", 0.4984, 0.4771, 0.9083], ["O", 0.8909, 0.4135, 0.3397], ["B", 0.882, 0.0603, 0.0198], ["O", 0.4484, 0.89, 0.2451], ["O", 0.8595, 0.7577, 0.0157], ["O", 0.553, 0.8437, 0.9361], ["Zn", 0.8056, 0.5119, 0.2434], ["O", 0.4617, 0.8218, 0.591], ["O", 0.2393, 0.1913, 0.7716], ["O", 0.3983, 0.1722, 0.3635], ["B", 0.8798, 0.7023, 0.112], ["O", 0.2268, 0.4944, 0.478], ["O", 0.9822, 0.7322, 0.1618], ["B", 0.886, 0.2299, 0.4627], ["B", 0.6903, 0.091, 0.3288], ["O", 0.7929, 0.1366, 0.305], ["O", 0.8034, 0.0859, 0.9271], ["B", 0.8696, 0.1233, 0.6319], ["B", 0.3074, 0.1095, 0.3693], ["O", 0.7813, 0.1525, 0.6894], ["O", 0.1612, 0.6793, 0.218], ["Zn", 0.2595, 0.002, 0.1321], ["B", 0.3893, 0.9372, 0.3303], ["O", 0.335, 0.7442, 0.1807], ["O", 0.1091, 0.0473, 0.7923], ["O", 0.5227, 0.3097, 0.4062], ["B", 0.0877, 0.1017, 0.0129], ["B", 0.666, 0.5454, 0.4598], ["B", 0.9295, 0.9164, 0.4032], ["O", 0.2203, 0.1221, 0.4316], ["B", 0.589, 0.5529, 0.6332], ["Zn", 0.9143, 0.1747, 0.8384], ["B", 0.1757, 0.7691, 0.4809], ["O", 0.9904, 0.9522, 0.3212], ["B", 0.6983, 0.4969, 0.802], ["O", 0.6891, 0.5267, 0.9088], ["O", 0.0198, 0.5506, 0.2244], ["B", 0.8281, 0.5775, 0.5523], ["O", 0.3153, 0.0155, 0.3004], ["O", 0.6209, 0.5461, 0.7374], ["B", 0.8865, 0.4106, 0.7742], ["O", 0.9754, 0.8489, 0.6861], ["O", 0.5902, 0.3518, 0.0258], ["B", 0.8954, 0.8532, 0.9728], ["O", 0.9744, 0.9005, 0.5053], ["O", 0.5264, 0.22, 0.1527], ["B", 0.5385, 0.7611, 0.012], ["B", 0.676, 0.1835, 0.7188], ["O", 0.9772, 0.2552, 0.402], ["B", 0.5117, 0.7418, 0.6485], ["B", 0.2191, 0.3877, 0.0632], ["O", 0.3321, 0.3494, 0.4058], ["O", 0.7732, 0.4249, 0.7653], ["O", 0.242, 0.332, 0.5784], ["Zn", 0.5245, 0.0551, 0.1594], ["O", 0.8119, 0.6295, 0.1512], ["O", 0.1093, 0.0513, 0.1077], ["O", 0.8152, 0.9018, 0.3987], ["O", 0.1529, 0.4621, 0.1219], ["B", 0.8192, 0.413, 0.4391], ["O", 0.7066, 0.8921, 0.5752], ["O", 0.0588, 0.3617, 0.26], ["O", 0.7986, 0.2992, 0.4726], ["O", 0.2718, 0.3107, 0.1219], ["O", 0.6187, 0.486, 0.552], ["O", 0.5883, 0.5403, 0.0688], ["Zn", 0.2832, 0.3091, 0.8627], ["B", 0.4973, 0.3748, 0.9455], ["O", 0.5472, 0.6713, 0.9346], ["O", 0.9331, 0.3148, 0.7923], ["B", 0.1767, 0.126, 0.8345], ["B", 0.4291, 0.7997, 0.1821], ["B", 0.0143, 0.8291, 0.5842], ["O", 0.9813, 0.1155, 0.9766], ["O", 0.674, 0.0415, 0.2188], ["O", 0.7415, 0.6261, 0.4992], ["B", 0.2864, 0.5837, 0.4533], ["B", 0.4827, 0.6313, 0.4108], ["O", 0.9231, 0.8671, 0.8664], ["O", 0.6563, 0.1772, 0.8318], ["O", 0.5141, 0.7646, 0.1163], ["O", 0.4132, 0.9209, 0.4361], ["O", 0.392, 0.0575, 0.0821], ["Zn", 0.5845, 0.4188, 0.3215], ["O", 0.221, 0.4065, 0.955], ["Zn", 0.6231, 0.224, 0.5015], ["Zn", 0.1245, 0.9959, 0.4451], ["O", 0.5788, 0.5794, 0.3818], ["B", 0.7586, 0.8956, 0.4905], ["B", 0.5833, 0.5482, 0.9516], ["O", 0.5486, 0.7694, 0.7516], ["O", 0.4819, 0.7432, 0.412], ["B", 0.4156, 0.2792, 0.3942], ["O", 0.1166, 0.0625, 0.5985], ["O", 0.7237, 0.4652, 0.3924], ["B", 0.7053, 0.1423, 0.9233], ["O", 0.8909, 0.1356, 0.5242], ["B", 0.2672, 0.3886, 0.4893], ["B", 0.2234, 0.7662, 0.187], ["B", 0.7799, 0.0948, 0.2013], ["O", 0.5209, 0.6405, 0.6061], ["O", 0.9498, 0.0824, 0.7018], ["B", 0.9288, 0.6058, 0.7296], ["O", 0.2504, 0.6866, 0.4684], ["O", 0.9038, 0.9434, 0.042], ["O", 0.8653, 0.4764, 0.5252], ["O", 0.3924, 0.5684, 0.416], ["O", 0.8484, 0.1073, 0.1204], ["Zn", 0.2136, 0.1871, 0.5905]]}, "structure_after_r2scan": {"lattice_angstrom": [[12.529, 0.13, -0.394], [0.13, 11.873, -0.166], [-0.394, -0.166, 11.86]], "sites_fractional": [["B", 0.476, 0.8453, 0.5033], ["B", 0.0632, 0.4401, 0.1571], ["B", 0.0175, 0.0734, 0.6798], ["O", 0.6393, 0.4079, 0.1994], ["O", 0.4299, 0.3026, 0.8688], ["B", 0.5747, 0.2303, 0.0211], ["B", 0.9587, 0.3203, 0.2731], ["B", 0.9662, 0.7951, 0.7941], ["Zn", 0.3448, 0.185, 0.0479], ["O", 0.1569, 0.1311, 0.9584], ["O", 0.9653, 0.6807, 0.8014], ["B", 0.5859, 0.4362, 0.1029], ["O", 0.5555, 0.07, 0.3357], ["O", 0.9289, 0.6538, 0.6058], ["O", 0.6549, 0.1813, 0.9658], ["O", 0.1212, 0.7589, 0.59], ["O", 0.9481, 0.4948, 0.7222], ["O", 0.2024, 0.8611, 0.4472], ["B", 0.5646, 0.796, 0.8968], ["O", 0.1736, 0.8455, 0.1736], ["B", 0.0387, 0.6441, 0.2061], ["O", 0.5563, 0.1443, 0.627], ["Zn", 0.0276, 0.9168, 0.182], ["O", 0.5034, 0.4928, 0.8804], ["O", 0.8801, 0.3996, 0.2965], ["B", 0.8791, 0.0661, 0.0309], ["O", 0.4324, 0.8823, 0.2538], ["O", 0.848, 0.76, 0.0184], ["O", 0.5452, 0.8625, 0.9964], ["Zn", 0.7736, 0.509, 0.2308], ["O", 0.4969, 0.8551, 0.6189], ["O", 0.2276, 0.1618, 0.7797], ["O", 0.3738, 0.1973, 0.3777], ["B", 0.8632, 0.7059, 0.121], ["O", 0.2791, 0.5194, 0.59], ["O", 0.966, 0.7304, 0.1771], ["B", 0.8986, 0.2181, 0.4252], ["B", 0.6384, 0.0806, 0.2779], ["O", 0.7258, 0.1524, 0.2862], ["O", 0.8112, 0.0761, 0.9231], ["B", 0.8421, 0.113, 0.5781], ["B", 0.2975, 0.1193, 0.3859], ["O", 0.7361, 0.1353, 0.5838], ["O", 0.1389, 0.6673, 0.2511], ["Zn", 0.2502, 0.981, 0.1413], ["B", 0.3936, 0.9468, 0.3429], ["O", 0.3152, 0.7245, 0.2432], ["O", 0.053, 0.0862, 0.7933], ["O", 0.5088, 0.3175, 0.4314], ["B", 0.0798, 0.1031, 0.0318], ["B", 0.703, 0.561, 0.4709], ["B", 0.9366, 0.8901, 0.4015], ["O", 0.2183, 0.1223, 0.4549], ["B", 0.6819, 0.6088, 0.6665], ["Zn", 0.9177, 0.1744, 0.845], ["B", 0.203, 0.7778, 0.5192], ["O", 0.0024, 0.9449, 0.3384], ["B", 0.747, 0.5299, 0.8542], ["O", 0.6839, 0.538, 0.9426], ["O", 0.0066, 0.5363, 0.1911], ["B", 0.8773, 0.5985, 0.5135], ["O", 0.3139, 0.024, 0.3124], ["O", 0.7288, 0.6101, 0.7727], ["B", 0.9047, 0.4143, 0.7857], ["O", 0.994, 0.85, 0.7021], ["O", 0.5623, 0.3521, 0.0133], ["B", 0.8966, 0.8532, 0.9842], ["O", 0.9632, 0.8555, 0.5076], ["O", 0.5115, 0.1791, 0.0864], ["B", 0.5095, 0.7602, 0.0379], ["B", 0.6581, 0.1358, 0.6645], ["O", 0.9629, 0.2239, 0.3349], ["B", 0.5666, 0.7907, 0.6813], ["B", 0.2116, 0.3816, 0.0254], ["O", 0.3261, 0.3749, 0.4612], ["O", 0.8213, 0.4456, 0.8542], ["O", 0.2658, 0.3274, 0.6396], ["Zn", 0.51, 0.0135, 0.0957], ["O", 0.7907, 0.6419, 0.1599], ["O", 0.1083, 0.0496, 0.1274], ["O", 0.8302, 0.871, 0.3601], ["O", 0.1412, 0.4512, 0.0884], ["B", 0.8494, 0.4157, 0.4177], ["O", 0.6773, 0.891, 0.4879], ["O", 0.0304, 0.3371, 0.1943], ["O", 0.8517, 0.3102, 0.471], ["O", 0.2848, 0.3185, 0.0874], ["O", 0.698, 0.5274, 0.5882], ["O", 0.5559, 0.5407, 0.0731], ["Zn", 0.283, 0.3243, 0.8073], ["B", 0.4886, 0.385, 0.9085], ["O", 0.5383, 0.6907, 0.9434], ["O", 0.9404, 0.3081, 0.7794], ["B", 0.1499, 0.1279, 0.8414], ["B", 0.3993, 0.7809, 0.2109], ["B", 0.025, 0.8127, 0.5974], ["O", 0.9739, 0.1275, 0.0021], ["O", 0.6621, 0.0207, 0.173], ["O", 0.7831, 0.647, 0.4678], ["B", 0.334, 0.6038, 0.5445], ["B", 0.5101, 0.64, 0.4636], ["O", 0.9395, 0.8641, 0.8835], ["O", 0.6922, 0.1297, 0.7767], ["O", 0.4545, 0.7344, 0.1224], ["O", 0.428, 0.9379, 0.4527], ["O", 0.3614, 0.0264, 0.0596], ["Zn", 0.5934, 0.4113, 0.355], ["O", 0.1994, 0.3916, 0.9134], ["Zn", 0.5518, 0.151, 0.4722], ["Zn", 0.1185, 0.9949, 0.4503], ["O", 0.5946, 0.5826, 0.4163], ["B", 0.7517, 0.8711, 0.4282], ["B", 0.5751, 0.5541, 0.9563], ["O", 0.584, 0.8254, 0.7958], ["O", 0.4948, 0.7513, 0.4398], ["B", 0.4008, 0.302, 0.4244], ["O", 0.0843, 0.0688, 0.5974], ["O", 0.7383, 0.463, 0.3999], ["B", 0.7152, 0.1288, 0.8884], ["O", 0.8893, 0.1169, 0.4769], ["B", 0.2912, 0.4064, 0.5659], ["B", 0.2072, 0.7495, 0.2249], ["B", 0.7511, 0.0984, 0.1855], ["O", 0.614, 0.6989, 0.6361], ["O", 0.9057, 0.082, 0.6721], ["B", 0.9486, 0.6067, 0.7105], ["O", 0.294, 0.7086, 0.53], ["O", 0.9042, 0.9465, 0.0589], ["O", 0.9158, 0.4986, 0.4758], ["O", 0.4378, 0.5788, 0.5159], ["O", 0.8322, 0.1189, 0.1258], ["Zn", 0.2071, 0.1771, 0.6132]]}, "run_times": ["r²SCAN and HSE06 on the channel's crystal in our DFT code (4 atoms): 11 s on 16 vCPUs (Intel Xeon).", "melt, quench and vibrations of the glass with PET-MAD, 6 runs (132 atoms): 1,327 to 2,971 s each on 4 vCPUs (AMD EPYC, Intel Xeon).", "r²SCAN relaxation of the glass in our DFT code, 6 runs (132 atoms): 280 to 885 s each on 16 vCPUs (Intel Xeon).", "levels of the glass in our DFT code, once with HSE06 and twice with dielectric-dependent PBE0, 6 runs (132 atoms): 388 to 626 s each on 16 vCPUs (Intel Xeon).", "melt and quench of the insulator on the channel with PET-MAD, 10 runs (321 atoms): 849 to 1,729 s each on 16 vCPUs (AMD EPYC, Intel Xeon).", "r²SCAN relaxation of the stack in our DFT code, 10 runs (411 atoms): 554 to 1,565 s each on 16 vCPUs (Intel Xeon)."]}